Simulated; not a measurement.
{"formula": "Y3WAl3Ge2", "space_group": "P-62m", "property": "electric field gradients and quadrupole couplings", "method": {"name": "r²SCAN", "program": "dft", "known_error": "In our tests on 74 crystals, none a known magnet or with a U, 83 quadrupole couplings lay typically 10% from the measured ones, but small ones can be far off, and in four salts with nearly degenerate d orbitals Fe's Mössbauer splittings were mostly 1.6 to 3 times too large."}, "notes": ["The gradients are for atoms at rest. Vzz is the tensor's principal value of largest size. A coupling is the size of eQVzz/h, for the isotope's tabulated quadrupole moment Q (Stone, IAEA, INDC(NDS)-0833, 2021).", "Spin–orbit coupling is left out, which can move the gradients at and beside W. In our tests it moved some heavy elements' by next to nothing, and Bi's in Bi₂Se₃ by over half.", "We haven't compared a gradient at W with measurement, so the known error doesn't cover it.", "The gradients are those of the magnetic state, whose order, uneven filling of the orbitals or slight distortion can give a site a gradient or an asymmetry that the structure's symmetry forbids. Where it makes a site's atoms differ, the largest is given. An NQR line leaves out the hyperfine field of that order, which would split it.", "The remaining notes are on the crystal's structure and ground state.", "The magnetic orders were compared without spin–orbit coupling, which is strong on W, and can change which is lowest.", "r²SCAN can give a metal moments that are too large, or that the real one lacks, and can choose the wrong order."], "caution": "Some of these results are doubtful; see the notes after them.", "structure": {"cell": {"a": 7.003, "c": 4.319}, "sites": [["Y", "3f", 0.4279, 0, 0], ["W", "1a", 0, 0, 0], ["Al", "3g", 0.7666, 0, 0.5], ["Ge", "2d", "1/3", "2/3", 0.5]], "relaxed_in": "r²SCAN", "starting_structure": "a calculated one from the Alexandria database"}, "values": {"sites": {"Y": {"Vzz_1e21_V_per_m2": 1.51, "asymmetry": 0.65}, "W": {"Vzz_1e21_V_per_m2": -12.5, "asymmetry": 0.08}, "Al": {"Vzz_1e21_V_per_m2": -3.28, "asymmetry": 0.52, "Vzz_axis": "along c", "isotope": "27Al", "quadrupole_coupling_size_MHz": 11.6, "highest_NQR_line_MHz": 3.33}, "Ge": {"Vzz_1e21_V_per_m2": -7.71, "asymmetry": 0.01, "isotope": "73Ge", "quadrupole_coupling_size_MHz": 36.6, "highest_NQR_line_MHz": 6.09}}}, "ground_state": {"method": "r²SCAN", "program": "dft", "energy_above_hull_meV_per_atom": 87, "magnetic_order": "antiferromagnetic", "kind_of_order_is_decided_in_this_method": false}, "notes_on_the_results": {"notes": ["By Löwdin's projections, Al's p orbital along the axis of Vzz holds 0.91 electrons, and the two across it 0.66 each on average. These counts move charge from anions to cations, so they compare only between sites with like neighbours, and to about 0.03 electron. In our tests such counts followed large changes of a gradient, but not always those of about 10%.", "At Y, W and Ge, a coarser mesh of k-points may change the gradient by up to a quarter, or by 0.04 × 10²¹ V/m² where it is small.", "The remaining notes are on the crystal's structure and ground state.", "The magnetic order is undecided, since the lowest states are too close to rank with confidence."]}, "run_times": {"this_property": ["r²SCAN single point with electric field gradients, 2 runs (18 atoms, spin-polarised): 52 s (240 k-points) and 85 s (504 k-points) on 16 vCPUs (AMD EPYC).", "r²SCAN single point (18 atoms, 288 k-points, spin-polarised): 73 s on 16 vCPUs (AMD EPYC).", "Together these used 56 vCPU-minutes."]}}